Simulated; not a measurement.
{"film": "amorphous In–Ga–Zn oxide (In:Ga:Zn = 1:4:1)", "defect": "an oxygen vacancy", "method": "Plane-wave PAW DFT in VASP 6.6.1, with the potentials In_d, Ga_d_GW, Zn, O and H, at 450 eV, in a periodic amorphous cell of about 72 metal atoms, made self-consistent at the one k-point (¼, ¼, ¼). Each run begins with a rough one in PBEsol, which in a charged cell gives a BRMIX warning, as it starts from neutral atoms. Every run is a single point at a structure that r²SCAN relaxed in our DFT code, in a cell that a learned potential had quenched. A defect's structure is a minimum from a search about one site. It needn't be the lowest there, nor its charge the stable one. The cell has one defect for about 100 O, and a uniform background cancels any charge. Its O are matched to the perfect film's by the least movement, which also names any vacant site, and a distance from the defect is from the nearest of that site and its H. r²SCAN and LAK are meta-GGAs, and HSE06 is a screened hybrid. A shift is a core electron's binding energy, as XPS sees it, less its element's mean in the perfect cell. An initial-state shift has no hole, and is that of the depth of r²SCAN's 1s level, for the metals too. A shift with the hole comes from the cost in total energy of taking an electron from one atom's O 1s, In 3d, Ga 2p or Zn 2p shell and out of the cell, while the valence electrons relax, without spin, and the atoms and the other core electrons are held. That cost less the 1s level's depth is set against its mean over eight O, or two atoms of that metal, drawn at random from the perfect cell, and the difference is added to the initial-state shift. A defect's cell is aligned with the perfect one on the levels of the half of the atoms that lie furthest from the defect. The atoms described are any hydroxyl's O, the nearest metal to any H on metal and, where electrons are trapped, the nearby metal or pair of metals whose spheres gain most s electrons in r²SCAN. Beside an H, those must also match the metals that hold the electrons in our DFT code. If that leaves no O or no metal, the most changed one is added, which is that within 4 Å whose 1s level the defect moves most, up or down. In, Ga and Zn count as bonded to O within 2.65, 2.35 and 2.5 Å, and to H within 2.45, 2.2 and 2.25, and H to O within 1.3.", "film's_making": "The film is modelled by 8 cubic, periodic and stoichiometric cells of 174 atoms, with no surface and no hydrogen of their own. A learned potential cooled each from a melt, at 10 K/ps from 1,900 to 700 K, at no pressure. r²SCAN relaxed the cells to zero pressure, though a cube keeps a shear stress of about 1 GPa, and aged them: it put a vacancy (neutral, and +2) or a proton at each O, or a hydride beside each metal atom, relaxed, undid that and relaxed again, and kept any form that was over 0.04 eV lower with no O–O or metal–metal bond. A wider search can still find lower ones. A sputtered or ALD film isn't made so, and its structure may differ.", "known_errors": "An initial-state shift can have the wrong sign beside a defect: in our first 450 or so defects, r²SCAN's hole added 0.4 to 1.0 eV at a hydroxyl, and took 0.3 to 1.0 eV from a metal with trapped electrons, 0.2 ± 0.1 from a hydride's metal and 0.1 ± 0.2 from an O beside a vacancy. Beside a charged defect that was alone, with no free carriers, the shifts would be roughly 0.2 eV higher for each positive charge and lower for each negative one, which can be 100% of them, and that isn't added. The few drawn atoms leave the zero of the shifts with a hole unsure by about 0.04 eV, or 8% of a shift of 0.5 eV. In five defects' cells, a cutoff of 600 eV or four k-points moved r²SCAN's shifts by at most 0.01 eV, or 2% of their mean size. Between gases, such shifts were within about 5% of those of PySCF with all electrons, though each metal had only two or three gases. No larger cell was tried, and no second code has repeated a film.", "lab_check": "Against hydroxyls' measured O 1s shifts in eight crystalline hydroxides and oxyhydroxides, r²SCAN's were 14% (0.16 eV) off on average, mostly too small, which passes our bar of 25%. LAK's and HSE06's were 12% off. In amorphous InGaZnO₄, ZnGa₂O₄ and ZnAl₂O₄, seven separations of O 1s from a metal's line, less the same in that metal's own oxide, were 92% (0.23 eV) off in r²SCAN, which misses that bar, though the sources themselves scatter by 0.1 to 0.3 eV. The shifts of metal–metal bonds in GaSe and InSe had the right sign and were 33% too small, but are too few for a test. No shift at a vacancy or a hydride was checked.", "series": "XPS shifts: oxygen vacancies in amorphous In–Ga–Zn oxide (In:Ga:Zn = 1:4:1)", "cell": {"name": "cell 2, site 75", "atoms_with_no_defect": "In12 Ga48 Zn12 O102", "side_Å": 12.82, "film's_density_g/cm³": 5.53}, "charge": "+2", "metals_about_the_vacant_site_in_the_perfect_film": "InGa2", "atoms_within_4_Å_of_the_defect_or_described_below,_by_their_numbers_in_this_cell,_xyz_in_Å": "the vacant site: 0.00 0.00 0.00; In 11: 0.14 1.25 -1.76; O 146: 1.96 0.05 -1.56; O 114: 1.07 2.40 -0.37; O 112: -2.17 0.53 1.44; Ga 27: -2.20 -1.23 0.98; Ga 46: 2.54 -1.10 -0.14; O 88: -0.79 -2.26 1.41; O 101: -2.57 -0.74 -0.79; O 148: 1.41 -2.52 -0.52; O 126: 3.05 0.47 0.72; In 6: -3.03 1.40 -0.27; O 98: -1.22 0.41 -3.17; Ga 55: 2.85 1.83 -0.66; O 124: -1.83 2.44 -1.64; Ga 54: -2.31 -1.04 -2.59; Ga 37: 0.40 -3.58 0.92; O 143: 1.24 -0.11 3.76; O 96: -1.26 3.24 1.99", "atoms": [{"line": "O 1s of atom 146", "is": "the most changed O within 4 Å", "neighbours_(and_how_many_O_each_metal_has)": "Ga at 1.92 Å (4 O), In at 2.15 Å (5 O), Ga at 2.18 Å (5 O), In at 2.19 Å (5 O)", "from_the_defect_Å": 2.5, "in_the_perfect_film": "Ga at 1.89 Å (4 O), In at 2.11 Å (5 O), Ga at 2.16 Å (5 O), In at 2.21 Å (6 O)", "moved_from_there_Å": 0.35, "initial-state_shift_in_r²SCAN_eV": 0.37, "of_which_the_change_from_the_perfect_film_eV": 0.5, "shift_with_the_hole_eV": {"r²SCAN": 0.11, "LAK": 0.09, "HSE06": 0.12}}, {"line": "In 3d of atom 11", "is": "the most changed metal within 4 Å", "neighbours": "O at 2.03, 2.09, 2.13, 2.19 and 2.30 Å; nearest metal Ga at 2.83 Å", "from_the_defect_Å": 2.17, "in_the_perfect_film": "O at 2.08, 2.13, 2.15, 2.21, 2.21 and 2.25 Å; nearest metal Ga at 2.82 Å", "moved_from_there_Å": 0.21, "initial-state_shift_in_r²SCAN_eV": 0.49, "of_which_the_change_from_the_perfect_film_eV": 0.8, "shift_with_the_hole_eV": {"r²SCAN": 0.4, "LAK": 0.4, "HSE06": 0.47}}], "other_atoms_within_4_Å": {"columns": "the atom (and its neighbours), its distance from the defect in Å, its initial-state shift in r²SCAN, and the change in that from the perfect film, in eV", "rows": ["O 114 (In2Ga) 2.65 -0.21 0.45", "O 112 (In2Ga) 2.66 -0.11 0.21", "Ga 27 (4 O) 2.70 0.12 0.42", "Ga 46 (4 O) 2.77 0.93 0.75", "O 88 (InGa2) 2.78 -0.21 -0.44", "O 101 (InGa2) 2.79 0.44 0.40", "O 148 (Ga3) 2.94 0.47 0.05", "O 126 (Ga3) 3.17 0.18 0.07", "In 6 (5 O) 3.34 0.44 0.08", "O 98 (In2Ga2) 3.42 0.55 0.20", "Ga 55 (5 O) 3.45 -0.41 0.07", "O 124 (In2GaZn) 3.46 0.38 0.15", "Ga 54 (4 O) 3.62 0.31 0.15", "Ga 37 (5 O) 3.72 0.01 -0.18", "O 143 (Ga2Zn) 3.96 0.09 -0.07", "O 96 (In2Ga) 4.00 -1.02 -0.08"]}, "initial-state_shifts_in_r²SCAN_of_the_cell's_101_O": {"mean_change_from_the_perfect_film_of_the_11_within_4_Å_eV": 0.13, "greatest_eV": {"here": 1.27, "at_the_same_sites_in_the_perfect_film": 1.29}, "number_over_+0.8_eV": {"here": 2, "at_the_same_sites_in_the_perfect_film": 1}}, "rough_addition_to_the_shifts_beside_the_defect_if_it_were_alone,_with_no_background_or_free_carriers,_as_a_point_charge_in_the_film's_calculated_static_permittivity_eV": 0.44, "mean_seconds_for_one_hole_on_16_vCPUs,_with_the_last_two_starting_from_r²SCAN's_orbitals": {"the start in PBEsol": 245, "r²SCAN": 378, "LAK": 408, "HSE06": 2431}, "run_times": ["r²SCAN ground state, with core levels and field gradients, in VASP, 2 runs (173 to 174 atoms): 726 to 918 s each on 16 vCPUs (AMD EPYC).", "single points with a core hole in r²SCAN, then LAK, then HSE06, in VASP, 2 runs (173 atoms): 2,846 to 4,083 s each on 16 vCPUs (Intel Xeon).", "LAK ground state, with core levels and field gradients, in VASP (173 atoms): 947 s on 16 vCPUs (AMD EPYC).", "HSE06 ground state, with core levels and field gradients, in VASP (173 atoms): 4,106 s on 16 vCPUs (Intel Xeon)."]}